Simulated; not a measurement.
{"formula": "Sr2Pd5Au12", "space_group": "R-3m", "property": "optical response and colour of a metal", "method": {"name": "r²SCAN", "program": "dft", "known_error": "In our tests on 21 metals, its reflectance near 633 nm missed the measured one by 4 percentage points in the median, but by 19 to 28 in copper, TiN and AuAl₂, and in an earlier test by 38 in VN."}, "notes": ["The spectrum is that of independent particles, without local fields or spin–orbit coupling. The free electrons' damping isn't calculated, but taken as 0.1 eV. The transitions between bands are smeared by 0.1 eV, and their lifetimes, which would smooth peaks and dips, are left out.", "A reflectance is a flat surface's at normal incidence, and the colour is that of its mirror reflection in daylight. They and ε are means over polarisations. The film is free-standing and has that mean ε, and the sunlight is AM1.5G. The sphere is far smaller than the wavelength, and a value for a range is a mean over photon energy.", "r²SCAN puts the filled d bands of Au too high, so any transitions from them begin too low, in a true metal by some tenths of an eV.", "The lowest plasmon is taken as the first energy at which ε₁ rises through zero with an ε₂ under 2, or under 5 if that zero is sharp."], "structure": {"cell": {"a": 9.517, "c": 13.848}, "sites": [["Sr", "6c", 0, 0, 0.3331], ["Pd", "6c", 0, 0, 0.0992], ["Pd", "9d", 0.5, 0, 0.5], ["Au", "18f", 0.2999, 0, 0], ["Au", "18h", 0.1655, 0.8345, 0.1806]], "relaxed_in": "r²SCAN", "starting_structure": "a calculated one from the Alexandria database"}, "values": {"unscreened_plasma_energy_of_free_electrons_eV": 4.26, "least_unscreened_plasma_energy_over_polarisations_eV": 3.85, "polarisation_of_plasmon_and_onset": "along c", "lowest_plasmon_eV": null, "interband_onset_eV": null, "reflectance_percent": {"450 nm": 50, "550 nm": 53, "633 nm": 55, "650 nm": 56}, "permittivity_at_633_nm": {"ε1": -3.4, "ε2": 17}, "interband_ε2": {"0.5 eV": 56, "0.75 eV": 25, "1 eV": 23, "1.25 eV": 22, "1.5 eV": 23, "2 eV": 16, "3 eV": 12, "5 eV": 4.3}, "plasmonic_quality_−ε1/ε2_at_633_nm": 0.2, "colour_CIELAB": {"L*": 78, "a*": 1, "b*": 3, "C*": 3}, "sunlight_absorbed_by_an_opaque_piece_percent": 40, "daylight_through_a_10_nm_film_percent": 29, "width_of_hyperbolic_range_eV": 0.0, "absorption_of_a_small_sphere_in_water_um2_per_um3": {"400 to 700 nm": 19, "700 to 1350 nm": 6.1}, "mean_interband_ε2_from_800_to_2500_nm": 26}, "ground_state": {"method": "r²SCAN", "program": "dft", "energy_above_hull_meV_per_atom": 10, "magnetic_order": "none"}, "notes_on_the_results": {"notes": ["The free electrons' plasma energy is 4.26 eV (3.8 across c and 5.0 along c). The plasmon is given for light polarised along c, where the crystal conducts best. That polarisation's ε₁ first rises through zero at 6.51 eV, but with an ε₂ of 3.1 that is too damped to count as a plasmon. With such a loss a zero counts only if its width is under a fifth of its energy, and this one's width is more than that energy. That polarisation has no plasmon up to 24 eV.", "For light polarised along c, the ε₂ of the transitions between bands is already over 1 at 0.3 eV, the lowest energy that is looked at, so no onset is given.", "The absorption of a small sphere of it in water has no strong, clear peak between 0.5 and 5 eV, but rises to 106 μm² per μm³ by 5 eV. The sphere's plasmon needs ε₁ near −3.5 and a small ε₂.", "From 5.93 eV to 6.51 eV, ε₁ is negative for one polarisation and positive for another. But to count as hyperbolic it has to be larger in size than ε₂ in both, and no such range is 0.05 eV wide. Within that stretch it comes nearest at 6.16 eV, where ε is 0.15 + 3.4i across c and −0.15 + 3.1i along c."]}, "run_times": {"this_property": ["r²SCAN single point with independent-particle optics (19 atoms, 175 k-points, 310 bands, k·p interpolation between the k-points): 9.0 min on 4 vCPUs (Intel Xeon)."]}}